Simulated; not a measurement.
{"formula": "CsTaBr6", "space_group": "F-43m", "property": "refractive index and optical absorption", "method": {"name": "r²SCAN+rVV10 by independent particles, moved to HSE06's gap, without excitons, local fields, phonons or spin–orbit coupling", "program": "dft", "known_error": "In our tests on 54 crystals with direct gaps over 1.2 eV, it missed the refractive index measured below the gap by 3% on average, while Abbe numbers were about a quarter too high, and absorption near the edge was often only half the measured."}, "notes": ["The onsets share the error of HSE06's gap. We have no test on such crystals, and in our tests on other compounds of early transition metals HSE06 was usually wider than the measured gap, mostly an edge of absorption, by 0.4 to 1.0 eV.", "The remaining notes are on the crystal's structure and ground state.", "The gap of a halide in r²SCAN+rVV10 is typically 25 to 35% too narrow, by our tests.", "With spin–orbit coupling a gap in r²SCAN+rVV10 is usually too narrow, so it needn't be nearer the real one than the gap without."], "caution": "Some of these results are doubtful; see the notes after them.", "structure": {"cell": {"a": 10.579}, "sites": [["Cs", "4a", 0, 0, 0], ["Ta", "4c", 0.25, 0.25, 0.25], ["Br", "24g", 0.0117, 0.25, 0.25]], "relaxed_in": "r²SCAN+rVV10", "starting_structure": "a calculated one, made by putting other elements into a structure from the Materials Project or the Crystallography Open Database and relaxing it with the learned potential PET-OMat"}, "values": {"refractive_index_at_long_wavelengths": 2.01, "electronic_permittivity": 4.03, "refractive_index_at_589_nm": 2.15, "abbe_number": 7.5, "onset_of_direct_absorption_at_1_per_μm_eV": 3.0, "onset_above_band_gap_eV": 0.15, "onset_of_direct_absorption_at_10_per_μm_eV": 3.33, "direct_absorption_at_589_nm_per_μm": 0, "efficiency_of_an_ideal_solar_cell_0.5_μm_thick_by_direct_absorption_percent": 4.5}, "ground_state": {"method": "r²SCAN+rVV10", "program": "dft", "energy_above_hull_meV_per_atom": 31, "magnetic_order": "none"}, "notes_on_the_results": {"notes": ["Every transition is moved up by 0.71 eV, which makes the least direct gap 2.87 eV, as in HSE06. That is also its band gap, to within 0.02 eV.", "The transition across r²SCAN+rVV10's least direct gap, at X, is forbidden or nearly so: its Kane energy 2|p|²/m is under 0.01 eV. The first transition at that point whose mean Kane energy is 1 eV or more lies 0.55 eV higher.", "Up to 10 eV, the mean ε₂, smoothed by 0.1 eV, has peaks of 7.4 at 3.6 eV, 3.0 at 6.6 eV and 4.0 at 8.7 eV.", "Sunlight (AM1.5G) offers 2.7 mA/cm² above the band gap of 2.86 eV, of which a film 500 nm thick on a mirror, with no reflection at its front, absorbs 1.9. With only the radiative loss of a perfect absorber with that gap, a film's efficiency would be 4.5%.", "Spin–orbit coupling, which is left out, narrows the least direct gap by 0.14 eV, and may move the onsets by as much. The Abbe number would be lower, with the edge so near to blue light.", "The remaining notes are on the crystal's structure and ground state.", "The crystal lies 31 meV per atom above another structure of this formula, one built by analogy with a form of CsTaI₆, in space group C2/c."]}, "run_times": {"this_property": ["HSE06 single point with band energies (8 atoms, 3×3×3 k-mesh, bands at 3 k-points): 12 s on 16 vCPUs (AMD EPYC).", "r²SCAN+rVV10 single point with independent-particle optics (8 atoms, 4×4×4 k-mesh, 88 bands, k·p interpolation between the k-points): 28 s on 4 vCPUs (Intel Xeon).", "r²SCAN+rVV10 single point with independent-particle optics (8 atoms, 4×4×4 k-mesh, 1 k-point for the optics, 23 empty bands): 22 s on 4 vCPUs (Intel Xeon).", "Together these used 6.5 vCPU-minutes."]}}